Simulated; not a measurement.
{"formula": "KHoBeF6", "space_group": "P2_1/m", "property": "effective masses", "method": {"name": "r²SCAN without spin–orbit coupling or phonons, as the bare bands' conductivity masses, averaged over each edge's carriers at 300 K", "program": "Our DFT code and BoltzTraP2 26.3.1"}, "notes": ["A carrier's mass is the harmonic mean over directions.", "The distance to the next band is the least at one k-point, among the states within 0.1 eV of the edge.", "A density-of-states mass gives the effective density of states at 300 K, and can lie under the conductivity mass where a band isn't parabolic.", "Real 4f levels, which are left out, can lie within the gap, and then take the place of a band edge.", "Coordinates of k are in the reciprocal axes of the conventional cell.", "The remaining notes are on the crystal's structure and ground state.", "Ho is calculated as trivalent, with its 4f electrons held in the core, so their moment and levels are left out. Its PAW file is pslibrary's, regenerated with an added f projector that was set by agreement with VASP.", "The gap in r²SCAN is usually too narrow, but the 4f levels that are left out, above all Pr's and Tb's, can really lie inside a wide gap, and make the real one narrower still."], "caution": "Some of these results are doubtful; see the notes after them.", "values": {"electron_mass_mₑ": 0.66, "electron_masses_by_direction_mₑ": {"along b": 0.63, "at 30° from the normal to the ab plane": 0.63, "at 30° from a": 0.72}, "electron_density_of_states_mass_mₑ": 0.64, "effective_density_of_conduction_states_at_300_K_per_cm3": 1.3e+19, "conduction_bottom_at": "Γ", "distance_to_the_next_conduction_band_eV": 0.72, "hole_mass_mₑ": 8.9, "hole_masses_by_direction_mₑ": {"along b": 6.4, "at 33° from a": 7.5, "at 33° from the normal to the ab plane": 20}, "hole_density_of_states_mass_mₑ": 7.1, "effective_density_of_valence_states_at_300_K_per_cm3": 4.7e+20, "valence_top_at": "zone-boundary point k = (0.5, 0, −0.5)", "distance_to_the_next_valence_band_eV": 0.07}, "structure": {"cell": {"a": 6.29, "b": 5.781, "c": 6.936, "beta": 112.89}, "sites": [["K", "2e", 0.0701, 0.25, 0.2078], ["Ho", "2e", 0.3867, 0.25, 0.8212], ["Be", "2e", 0.7668, 0.25, 0.5357], ["F", "2e", 0.5509, 0.25, 0.5856], ["F", "2e", 0.9878, 0.25, 0.7413], ["F", "4f", 0.2291, 0.5351, 0.5964], ["F", "4f", 0.3202, 0.5019, 0.0377]], "relaxed_in": "r²SCAN", "starting_structure": "a calculated one from the Materials Project"}, "ground_state": {"method": "r²SCAN", "program": "our DFT code", "energy_above_hull_meV_per_atom": 0, "magnetic_order_without_4f_moments": "none"}, "notes_on_the_results": {"on_the_method": {"known_error": "We have no test on bands as narrow as its holes', whose masses depend strongly on the functional, and whose real carriers often hop as small polarons."}}, "run_times": {"this_property": ["Our DFT code, r²SCAN single point with band energies, 5 runs (18 atoms, 40 k-points): from 9 s (bands at 77 k-points) to 19 s (bands at 320 k-points) on 16 vCPUs (AMD EPYC), summing to 59 s.", "BoltzTraP2, band interpolation and Boltzmann transport (18 atoms, 10 bands, 297 irreducible k-points): 7 s on 4 vCPUs (Intel Xeon).", "Together these used 16 vCPU-minutes."]}}